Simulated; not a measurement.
{"formula": "Cs4As2S5", "space_group": "Cm", "property": "effective masses", "method": {"name": "r²SCAN+rVV10 without spin–orbit coupling or phonons, as the bare bands' conductivity masses, averaged over each edge's carriers at 300 K", "program": "The DFT code and BoltzTraP2 26.3.1", "known_error": "We have no test on bands as narrow as its holes', whose masses depend strongly on the functional, and whose real carriers often hop as small polarons, while in our tests the electrons' masses of 12 semiconductors were 8% off HSE06's."}, "notes": ["A carrier's mass is the harmonic mean over directions.", "The distance to the next band is the least at one k-point, among the states within 0.1 eV of the edge.", "Coordinates of k are in the reciprocal axes of the conventional cell.", "The remaining notes are on the crystal's structure and ground state.", "The gap in r²SCAN+rVV10 is typically 20 to 30% too narrow, by our tests."], "values": {"electron_mass_mₑ": 1.3, "electron_masses_by_direction_mₑ": {"along b": 0.93, "at 13° from [101]": 1.1, "along [10−1]": 2.4}, "electron_density_of_states_mass_mₑ": 2.0, "effective_density_of_conduction_states_at_300_K_per_cm3": 7e+19, "conduction_bottom_at": "near k = (0.65, 0, 0.32)", "distance_to_the_next_conduction_band_eV": 0.18, "hole_mass_mₑ": 6.6, "hole_masses_by_direction_mₑ": {"at 2° from the normal to the ab plane": 4.7, "along b": 7.4, "at 2° from a": 9.7}, "hole_density_of_states_mass_mₑ": 7.1, "effective_density_of_valence_states_at_300_K_per_cm3": 4.8e+20, "valence_top_at": "zone-boundary point k = (0.5, 0.5, 0)", "distance_to_the_next_valence_band_eV": 0.16}, "structure": {"cell": {"a": 11.428, "b": 7.902, "c": 9.361, "beta": 104.97}, "sites": [["Cs", "2a", 0, 0, 0], ["Cs", "2a", 0.1503, 0, 0.578], ["Cs", "2a", 0.3838, 0, 0.32], ["Cs", "2a", 0.7125, 0, 0.6176], ["As", "2a", 0.472, 0, 0.8481], ["As", "2a", 0.7272, 0, 0.2199], ["S", "2a", 0.6814, 0, 0.9643], ["S", "4b", 0.1323, 0.2766, 0.2789], ["S", "4b", 0.4551, 0.2168, 0.6934]], "relaxed_in": "r²SCAN+rVV10", "starting_structure": "a calculated one from the Alexandria database"}, "ground_state": {"method": "r²SCAN+rVV10", "program": "dft", "energy_above_hull_meV_per_atom": 40, "magnetic_order": "none"}, "run_times": {"this_property": ["r²SCAN+rVV10 single point with band energies, 5 runs (11 atoms, 24 k-points): from 11 s (bands at 46 k-points) to 38 s (bands at 320 k-points) on 16 vCPUs (Intel Xeon), summing to 1.9 min.", "r²SCAN+rVV10 single point with band energies (11 atoms, 24 k-points, bands at 1 k-point): 16 s on 4 vCPUs (Intel Xeon).", "BoltzTraP2, band interpolation and Boltzmann transport (11 atoms, 7 bands, 538 irreducible k-points): 4 s on 4 vCPUs (AMD EPYC).", "Together these used 31 vCPU-minutes."]}}